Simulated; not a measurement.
{"formula": "NiPaSn2S5", "space_group": "Cmc2_1", "property": "orbital make-up of the electronic states", "method": {"name": "r²SCAN+rVV10, with Löwdin's projections of the states", "program": "our DFT code", "known_error": "In our tests on 61 crystals, our DFT code and VASP agreed within 0.05 eV on a centre and 1 point on a share nine times in ten, but another choice of orbitals often changes a share by 10 to 60% of itself, and typically moves a centre by 0.1 eV, or by 0.3 for an early metal's d and 0.7 for a metal's p."}, "notes": ["Our DFT code projects the states on free atoms' orbitals, made orthogonal by Löwdin's method, and our own script averages over energy, so counts and shares are approximate.", "A shell's centre is the mean energy of the middle 80% of its filled states, over all its element's atoms, and its marks are the means around their 10% and 90% points. Its count includes its share of the bonds, so a formally empty shell has one too.", "Energies are from the valence-band top, and states are counted down to −12 eV, or −17 for Pa 6d, Sn 5s, Sn 5p and S 3p. A shell may have gaps between its marks, so its centre is a mean and needn't be a level. Weight in a distant band can pull a mark far out, and the centre too.", "In reality the 5f states of Pa are much changed by spin–orbit coupling and by correlation, which are left out, so their figures are only a rough guide.", "The shares of the highest filled and the lowest empty state are means over any states that are degenerate with them. Those within 0.3 eV can differ, since a flatter band nearby can outweigh that state.", "The rest of the states lies in shells that aren't named, such as most elements' outer s, or in no orbital, as between the atoms. Most metals' empty p shells aren't projected on, so their neighbours' counts and shares take in part of that weight.", "The d shell of Pa is wide enough to take in part of the neighbours' states, so its weight in the filled states can be too high.", "These states are calculated without spin–orbit coupling, which would split Sn 5p.", "The remaining notes are on the crystal's structure and ground state.", "Few compounds of Pa have been made, so a missing competing phase is likelier than usual.", "r²SCAN+rVV10 can choose the wrong magnetic order, or give one to a crystal that really has none."], "caution": "The crystal's structure or ground state is in some doubt; see the notes after the results.", "structure": {"cell": {"a": 3.961, "b": 16.986, "c": 12.587}, "sites": [["Ni", "4a", 0, 0.0747, 0], ["Pa", "4a", 0, 0.3066, 0.3945], ["Sn", "4a", 0, 0.363, 0.7409], ["Sn", "4a", 0, 0.4205, 0.0734], ["S", "4a", 0, 0.0019, 0.1535], ["S", "4a", 0, 0.1489, 0.3835], ["S", "4a", 0, 0.2008, 0.7494], ["S", "4a", 0, 0.2046, 0.033], ["S", "4a", 0, 0.459, 0.4246]], "relaxed_in": "r²SCAN+rVV10", "starting_structure": "a calculated one from the Alexandria database"}, "values": {"filled_shells": {"Ni 3d": {"electrons_per_atom": 8.7, "centre_eV": -1.9, "lower_mark_eV": -4.2, "upper_mark_eV": -0.5}, "Pa 6d": {"electrons_per_atom": 2.8, "centre_eV": null, "lower_mark_eV": null, "upper_mark_eV": -1.7}, "Pa 5f": {"electrons_per_atom": 1.7, "centre_eV": -2.13, "lower_mark_eV": -4.2, "upper_mark_eV": -0.4}, "Sn 5s": {"electrons_per_atom": 1.8, "centre_eV": -5.8, "lower_mark_eV": -9.4, "upper_mark_eV": -1.3}, "Sn 5p": {"electrons_per_atom": 1.6, "centre_eV": null, "lower_mark_eV": null, "upper_mark_eV": -1.3}, "S 3p": {"electrons_per_atom": 4.5, "centre_eV": -3.5, "lower_mark_eV": -5.7, "upper_mark_eV": -1.5}}, "shares_within_0.3_eV_of_the_valence_band_top_percent": {"Ni 3d": 51, "S 3p": 24, "Pa 5f": 11, "Pa 6d": 4, "Sn 5s": 3, "Sn 5p": 3, "the rest": 3}, "shares_within_0.3_eV_of_the_conduction_band_bottom_percent": {"Pa 5f": 49, "Ni 3d": 29, "S 3p": 12, "Pa 6d": 4, "Sn 5p": 2, "the rest": 3}, "shares_of_the_highest_filled_state_percent": {"S 3p": 38, "Ni 3d": 25, "Sn 5s": 16, "Pa 5f": 11, "Pa 6d": 5, "Sn 5p": 3, "the rest": 2}, "shares_of_the_lowest_empty_state_percent": {"Ni 3d": 43, "Pa 5f": 34, "S 3p": 12, "Sn 5p": 4, "Pa 6d": 3, "the rest": 4}}, "ground_state": {"method": "r²SCAN+rVV10", "program": "our DFT code", "energy_above_hull_meV_per_atom": 78, "magnetic_order": "antiferromagnetic"}, "notes_on_the_results": {"notes": ["Part of Pa 6d lies far down, among the s bands, which pull its lower mark down to −13.5 eV, and can pull its centre too, which comes out at −5.46 eV, so neither is given as a value.", "Part of Sn 5p lies far down, among the s bands, which pull its lower mark down to −13.1 eV, and can pull its centre too, which comes out at −4.69 eV, so neither is given as a value.", "The remaining notes are on the crystal's structure and ground state.", "Against the structure on which the magnetic orders were first compared, the lowest one's relaxation strains the crystal by up to 1.6% and shifts atoms by up to 0.10 Å.", "The ground state's band edges weren't searched for again with spin–orbit coupling, so its gap with that may be too wide.", "Calculated moments can open a gap as narrow as this crystal's in one that is really a metal, as r²SCAN's do in TaSe₂, though a real gap may also be wider."]}, "run_times": {"this_property": ["Our DFT code, r²SCAN+rVV10 single point with density of states (36 atoms, 48 k-points, 280-point k-mesh for the density of states, spin-polarised): 10 min on 16 vCPUs (Intel Xeon)."]}}